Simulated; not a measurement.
{"formula": "CuCrIrO6", "space_group": "P-31c", "property": "relaxed structure and formation energy", "method": {"name": "r²SCAN", "program": "dft", "known_error": "On oxides and halides in our tests, it missed measured formation enthalpies by 0.07 eV per atom and volumes by 1% on average. Its competing phases and elements may have used any of our builds. Put on one zero, their energies agreed within 0.13 meV per atom in nine of ten, but about one magnetic run in fifty ended in another state."}, "notes": ["A learned potential took the relaxation's first steps, and DFT finished it. No distortion of lower symmetry was looked for, except any that an order of spins or orbitals brings, so the crystal may be unstable against one.", "The values with spin–orbit coupling rest on a further run, with no atom moved and the spins started along c. All the others leave it out.", "The hull is built from a list of measured and predicted phases of these elements, in the same method. Most of those were relaxed by a learned potential and then loosely by DFT, which in a few left the potential's cell as it was.", "In our tests the cohesive energies of 22 transition metals missed by 0.4 eV per atom on average, and a compound carries its elements' errors in proportion.", "Our list of phases has no other structure of this formula, so none was compared.", "r²SCAN binds monovalent Cu in oxides too weakly against divalent Cu and the metal, by about 0.1 eV for each Cu atom in our test against measurement. So it makes Cu₂O unstable against CuO and Cu, though the real one is stable.", "Without a U, r²SCAN can turn an insulating oxide or halide with moments into a metal.", "The magnetic orders were compared without spin–orbit coupling, which is strong on Ir, and can change which is lowest.", "r²SCAN can give a metal moments that are too large, or that the real one lacks, and can choose the wrong order."], "caution": "Some of these results are doubtful; see the notes after them.", "values": {"formation_energy_eV_per_atom": -1.127, "energy_above_hull_meV_per_atom": 154, "cohesive_energy_eV_per_atom": 4.63, "band_gap_eV": 0.0, "states_at_fermi_level_per_eV_per_atom": 0.17, "unenhanced_sommerfeld_coefficient_mJ_per_K2_per_mol_of_atoms": 0.41, "density_g_per_cm3": 7.31, "volume_Å3_per_atom": 10.19, "magnetic_order": "antiferromagnetic", "kind_of_order_is_decided_in_this_method": true, "net_moment_μB_per_formula_unit": 0.0, "formation_energy_with_spin_orbit_eV_per_atom": -1.137, "band_gap_with_spin_orbit_eV": 0.0, "states_at_fermi_level_with_spin_orbit_per_eV_per_atom": 0.23, "dimensions_of_bonding": 3, "is_polar": false, "nearest_neighbours_Å": {"Cr–O": 1.89, "Ir–O": 1.93, "Cu–O": 2.08}, "neighbours": {"Cu": "6 O at 2.08 Å [CuO₆ octahedron, angles 87 to 93°]", "Cr": "6 O at 1.89 Å [CrO₆ octahedron, angles 84 to 93°]", "Ir": "6 O at 1.93 Å [IrO₆ octahedron, angles 82 to 94°]", "O": "1 Cr at 1.89 Å, 1 Ir at 1.93 Å and 1 Cu at 2.08 Å"}, "shortest_distances_of_other_pairs_Å": {"Cr–Ir": 2.86, "Cu–Cr": 3.58, "Cu–Ir": 3.58}, "lowest_mixture_of_other_formulas": [{"formula": "CuCrO4", "space_group": "C2/c", "share_of_atoms": 0.667, "formation_energy_eV_per_atom": -1.447, "structure_is_from": "our own calculations"}, {"formula": "IrO2", "space_group": "P4_2/mnm", "share_of_atoms": 0.333, "formation_energy_eV_per_atom": -0.949, "structure_is_from": "the Materials Project"}], "energy_above_that_mixture_meV_per_atom": 154}, "structure": {"cell": {"a": 4.945, "c": 8.656}, "sites": [["Cu", "2b", 0, 0, 0], ["Cr", "2c", "1/3", "2/3", 0.25], ["Ir", "2d", "2/3", "1/3", 0.25], ["O", "12i", -0.006, 0.3495, 0.63]], "relaxed_in": "r²SCAN", "before_relaxation": {"source": "a calculated one from the Alexandria database", "space_group": "P-31c", "cell": {"a": 5.036, "c": 8.689}, "sites": [["Cu", "2b", 0, 0, 0], ["Cr", "2c", "1/3", "2/3", 0.25], ["Ir", "2d", "2/3", "1/3", 0.25], ["O", "12i", 0.0057, 0.3551, 0.6269]]}}, "notes_on_the_results": {"notes": ["The states at the Fermi level are averaged over about 0.1 eV. Its bands overlap so little that this average may be what gives it most of them, so they and the Sommerfeld coefficient are only rough.", "Through its 6 O, Cu shares corners with 6 Cr and 6 Ir. Through its 6 O, Cr shares edges with 3 Ir, and corners with 6 Cu. Through its 6 O, Ir shares edges with 3 Cr, and corners with 6 Cu.", "The formation energy is relative to fcc Cu, antiferromagnetic bcc Cr, fcc Ir and O₂ molecules.", "In its magnetic order, a distortion strains the crystal by up to 3.0% and shifts atoms by up to 0.10 Å, which is averaged out in the structure that is given. Before that averaging, Cu has 6 O (2 at 1.97, 2 at 2.06 and 2 at 2.19 Å); Cr has 6 O (2 at 1.84, 2 at 1.90 and 2 at 1.93 Å); Ir has 6 O (2 at 1.91 and 4 at 1.94 Å).", "Any gap is under 0.05 eV, as the valence and conduction bands touch or nearly do. They are at most 0.04 eV apart.", "With spin–orbit coupling any gap is at most 0.03 eV."]}, "run_times": {"relaxation_and_ground_state": ["The learned potential PET-OMat, first guess at the structure, which DFT may not use (18 atoms): 17 s on 4 vCPUs (AMD EPYC).", "r²SCAN single point (18 atoms, 75 k-points, spin-polarised): 3.0 min on 4 vCPUs (AMD EPYC).", "r²SCAN single point (18 atoms, 196 k-points, spin-polarised, light settings): 94 s on 16 vCPUs (Intel Xeon).", "r²SCAN relaxation, 7 runs: from 15 s (18 atoms, 320 k-points, 6 steps) to 65 s (36 atoms, 108 k-points, spin-polarised, 8 steps) on 16 vCPUs, summing to 4.6 min.", "r²SCAN single point, 13 runs (18 atoms, light settings): from 14 s (196 k-points) to 54 s (196 k-points, spin-polarised) on 4 vCPUs (AMD EPYC), summing to 7.0 min.", "r²SCAN single point, 32 runs (spin-polarised): from 8 s (18 atoms, 196 k-points, light settings) to 72 s (36 atoms, 96 k-points, light settings) on 16 vCPUs, summing to 12 min.", "r²SCAN single point with band energies, 2 runs (36 atoms, 300 k-points, spin-polarised): 61 s (bands at 31 k-points) and 1.9 min (bands at 200 k-points) on 16 vCPUs (AMD EPYC).", "r²SCAN single point with density of states (36 atoms, 54 k-points, 432-point k-mesh for the density of states, spin-polarised): 47 s on 16 vCPUs (AMD EPYC).", "r²SCAN+SOC single point with density of states (36 atoms, 54 k-points, 432-point k-mesh for the density of states): 26 min on 16 vCPUs (AMD EPYC).", "r²SCAN+SOC single point with band energies (36 atoms, 54 k-points, bands at 16 k-points): 86 s on 16 vCPUs (AMD EPYC).", "Together these used 14 vCPU-hours."]}}